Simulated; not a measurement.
{"material": "amorphous SiO₂/largely crystalline HfO₂ with an oxide layer of Gd, at 3.6×10¹⁴ cations/cm²", "family": "thinner and thicker dipole layers between amorphous silica and largely crystalline hafnia", "design": {"dopant": "Gd", "codopant": null, "share": 50, "cations": 4}, "added_cations_1e14_per_cm2": {"Gd": 3.63}, "method": "Learned potentials made this structure. NEP89 quenched the two films, and PET-MAD relaxed them, and then, with every mass set to 25 u, melted the middle of the stack at 5000 K, held it at 3200 K for 4.5 ps, cooled it to 1400 K in 9 ps and then to 100 K, and relaxed it. r²SCAN in VASP at 420 eV (PAW, Γ point, dipole correction) then relaxed it for up to 12 steps, towards 0.12 eV/Å. Atoms tagged 0 stayed where the potentials put them, and those tagged 2 moved as one body. A threshold shift is the vacuum step of a blank, which is the same stack with a layer of HfO₂, less this stack's. The learned potential is poor for open 4f shells, so it melted Y in place of Gd, and only the DFT relaxation tells the two apart. There Gd is trivalent, with its 4f electrons held in the core, so their levels are left out of the gap. Our DFT code has no PAW file of Eu, Gd or Yb with 4f in the core, so VASP calculated these cells. The undoped ones are our DFT code's. The blank's layer has as many cations as this one. What HSE06 adds to the blank is taken from a blank with eight. No cell was tested for whether bonds still join the silica to the hafnia.", "check_against_measurements": "At this dose the method failed its check. With La, Al and Y, mean shifts from the blank were 0.165 V off, where predicting no shift gives 0.166, though the three came out in the measured order. From the stack with no layer, which wasn't the check's zero, they were 0.05 V off. The measured values were interpolated or scaled from other doses, and the other elements and quantities are unchecked at this one. Measured with Gd alone, in other stacks: about −0.35 V from a cap of unknown dose, though +0.11 V without the gate's silicon overlayer (Caraveo-Frescas et al., Applied Physics Letters, 2012).", "limits": "There is no silicon channel, gate metal or fixed charge, and the layer was put at the interface by hand. The potentials have no explicit long-range electrostatics. PET-MAD's energies favour large dipoles more than r²SCAN's do, so it probably exaggerates differences between layers. The slab's free faces can set its gap. The melt's height is fixed by an assumed volume for each oxide, which the added thickness mostly repeats.", "note": "This is one small glass. Its step scatters from glass to glass by 0.6 to 1.2 V, depending on the layer, so only the mean of many is a prediction. A state's shares are of its weight inside VASP's PAW spheres, and another division would give other shares.", "zero_of_the_shifts": "The blank only adds HfO₂ to HfO₂, which should shift nothing, yet its vacuum step lies 0.21 ± 0.05 V from that of the stack with no layer, for an unknown cause. So the zero of these shifts is unsure by about that much, and those from the blank were mostly more negative than the measured ones.", "threshold_shift_of_all_cells_V": {"mean": -0.266, "standard_error": 0.08, "cells": 127, "mean_from_the_stack_with_no_layer": -0.051}, "r2SCAN": {"vacuum_step_hafnia_less_silica_eV": -0.121, "slab_gap_eV": 4.025, "highest_filled_state_shares": {"Si": 0.0, "O": 0.93, "Hf": 0.07, "Gd": 0.0}, "lowest_empty_state_shares": {"Si": 0.08, "O": 0.25, "Hf": 0.04, "Gd": 0.62}, "threshold_shift_V": -1.111, "largest_force_left_eV_per_angstrom": 0.245, "dopants": {"Gd": {"effective_coordination_number": 4.52, "oxygen_bond_angstrom": 2.254, "share_of_its_oxygens_on_Si": 0.65, "share_of_its_oxygens_on_Hf": 0.65}}, "Si_O_Si_bridges": 41, "oxygens_on_one_Si": 14, "O_O_bonds": 0}, "structure_from_the_learned_potentials": {"cell_angstrom": [10.5, 10.5, 28.0], "elements": "Si Si O O Si O Si O Si Si O O O O O O Si O O Si O O Si O O O O O Si O O O O Si O O Si Si O O Si O Si Si O O Si Si O O O O O O Si O O O O O O O Si O O Si O Si Si O O Si O O O Hf Hf O Hf Hf O Hf Hf O O O O O O Hf O O O O O O O O O Hf Hf O O O Hf Hf O O O Hf O O O O Hf O Hf O O Hf Hf O Hf Hf Hf Hf O O O O O Hf O Hf O O O O O Hf O O O Hf Gd O O Gd O Gd O O Gd O", "tags": "1010111100011110001000011011000000011001111000111010100111000110000100011122122211121221221112212221211211121222212111221211212111222211212111221111111111", "positions_angstrom": [[1.79, 5.47, 13.575], [3.743, 7.962, 6.291], [7.069, 5.735, 12.889], [6.683, 7.696, 8.186], [10.368, 5.03, 11.082], [1.345, 7.94, 9.566], [7.031, 9.924, 11.841], [2.695, 5.608, 9.349], [7.82, 4.75, 7.344], [2.595, 2.684, 7.62], [5.491, 1.182, 6.457], [9.418, 7.334, 13.65], [4.737, 8.406, 15.102], [3.722, 1.398, 13.452], [6.327, 9.852, 10.361], [7.615, 5.301, 8.862], [2.109, 6.927, 8.6], [10.08, 1.79, 8.456], [6.308, 6.59, 10.658], [6.416, 6.373, 9.07], [4.412, 10.348, 8.419], [3.906, 3.559, 7.939], [4.159, 0.345, 6.883], [8.447, 0.221, 11.858], [7.157, 8.408, 12.386], [9.396, 4.462, 7.18], [5.72, 2.83, 12.805], [4.564, 1.153, 10.893], [6.806, 7.455, 6.574], [1.114, 6.364, 7.468], [6.284, 1.548, 8.953], [2.072, 2.208, 9.056], [2.573, 7.153, 5.438], [4.028, 4.717, 9.06], [5.128, 5.672, 8.407], [0.284, 3.703, 10.22], [10.223, 7.848, 9.638], [6.64, 1.864, 7.388], [7.368, 5.939, 6.318], [2.631, 6.795, 14.135], [9.238, 1.132, 15.443], [0.995, 5.599, 12.118], [10.015, 10.302, 11.604], [9.496, 8.738, 6.646], [3.752, 9.564, 5.991], [1.523, 3.654, 6.947], [4.972, 1.407, 12.473], [0.562, 2.182, 9.694], [4.782, 4.176, 10.381], [0.493, 5.216, 5.251], [9.093, 4.542, 11.988], [6.892, 3.44, 7.111], [2.816, 4.268, 13.47], [9.544, 8.254, 8.207], [1.056, 6.641, 5.876], [9.922, 6.312, 10.135], [9.801, 8.994, 10.667], [0.32, 1.056, 10.869], [3.296, 7.754, 7.855], [2.926, 1.389, 6.729], [8.011, 1.134, 6.991], [0.315, 9.88, 12.948], [4.274, 7.033, 14.402], [10.473, 7.84, 5.693], [5.292, 7.533, 5.958], [9.605, 1.288, 6.962], [10.063, 10.273, 6.581], [5.329, 0.432, 9.651], [0.107, 3.94, 6.243], [7.954, 8.522, 6.104], [10.096, 2.412, 5.854], [6.339, 7.025, 12.262], [0.327, 2.249, 19.106], [0.268, 9.495, 18.84], [1.711, 4.016, 20.932], [8.431, 0.515, 22.314], [6.815, 1.874, 17.454], [4.429, 7.521, 20.739], [3.184, 0.517, 22.324], [5.845, 2.267, 21.214], [5.538, 9.331, 19.086], [9.093, 5.482, 13.903], [1.614, 2.442, 17.396], [9.682, 4.019, 20.728], [5.562, 3.648, 16.894], [9.68, 0.518, 20.732], [4.48, 2.27, 22.69], [3.091, 9.16, 18.883], [4.43, 0.521, 20.736], [0.598, 5.767, 21.214], [10.148, 1.723, 14.281], [7.882, 5.086, 18.139], [7.932, 5.414, 15.439], [9.679, 7.518, 20.729], [1.71, 7.519, 20.934], [5.251, 0.586, 16.945], [9.728, 2.27, 22.688], [7.288, 9.268, 22.738], [7.288, 5.763, 22.743], [4.044, 0.452, 18.644], [5.845, 9.267, 21.216], [8.842, 9.979, 15.224], [5.183, 5.708, 18.926], [2.037, 2.267, 22.749], [10.32, 8.717, 14.717], [9.49, 0.593, 18.639], [0.423, 5.672, 18.952], [2.038, 9.268, 22.748], [0.294, 7.601, 16.43], [3.182, 7.517, 22.326], [6.96, 0.517, 20.922], [4.43, 4.025, 20.738], [1.71, 0.517, 20.936], [1.473, 9.652, 15.385], [0.597, 2.267, 21.217], [5.573, 2.212, 19.1], [6.526, 5.563, 16.785], [6.091, 7.484, 17.221], [9.729, 9.263, 22.688], [8.434, 7.514, 22.315], [9.47, 4.098, 18.662], [7.287, 2.265, 22.737], [1.63, 9.052, 17.427], [4.49, 7.658, 18.62], [0.596, 9.266, 21.217], [1.191, 5.8, 17.117], [6.96, 4.017, 20.924], [2.72, 7.18, 17.5], [4.849, 7.098, 12.837], [2.47, 2.435, 15.596], [6.957, 7.515, 20.93], [3.182, 4.017, 22.325], [9.729, 5.764, 22.685], [8.433, 4.014, 22.313], [7.821, 1.886, 15.697], [2.344, 0.472, 17.438], [4.48, 5.768, 22.7], [7.782, 0.034, 17.745], [2.037, 5.768, 22.745], [4.321, 3.862, 18.614], [0.555, 5.295, 14.662], [8.327, 2.381, 18.662], [4.482, 9.27, 22.694], [5.843, 5.765, 21.221], [6.406, 9.379, 16.198], [6.039, 0.216, 12.845], [10.244, 1.134, 16.787], [4.222, 3.434, 14.745], [3.067, 2.306, 18.867], [6.645, 4.145, 11.389], [4.881, 5.698, 15.186], [2.727, 4.401, 17.453], [1.697, 0.968, 14.184], [0.149, 3.971, 17.031]]}, "structure_after_r2SCAN": {"cell_angstrom": [10.5, 10.5, 28.0], "elements": "Si Si O O Si O Si O Si Si O O O O O O Si O O Si O O Si O O O O O Si O O O O Si O O Si Si O O Si O Si Si O O Si Si O O O O O O Si O O O O O O O Si O O Si O Si Si O O Si O O O Hf Hf O Hf Hf O Hf Hf O O O O O O Hf O O O O O O O O O Hf Hf O O O Hf Hf O O O Hf O O O O Hf O Hf O O Hf Hf O Hf Hf Hf Hf O O O O O Hf O Hf O O O O O Hf O O O Hf Gd O O Gd O Gd O O Gd O", "tags": "1010111100011110001000011011000000011001111000111010100111000110000100011122122211121221221112212221211211121222212111221211212111222211212111221111111111", "positions_angstrom": [[1.589, 5.604, 13.457], [3.743, 7.962, 6.291], [6.902, 5.746, 12.874], [6.683, 7.696, 8.186], [10.22, 5.06, 11.026], [1.316, 7.908, 9.583], [6.898, 9.934, 11.847], [2.696, 5.606, 9.335], [7.82, 4.75, 7.344], [2.595, 2.684, 7.62], [5.491, 1.182, 6.457], [9.275, 7.36, 13.425], [4.398, 8.603, 14.823], [3.53, 1.392, 13.387], [6.217, 9.829, 10.364], [7.615, 5.301, 8.862], [2.109, 6.927, 8.6], [10.08, 1.79, 8.456], [6.286, 6.622, 10.634], [6.416, 6.373, 9.07], [4.412, 10.348, 8.419], [3.906, 3.559, 7.939], [4.159, 0.345, 6.883], [8.295, 0.26, 11.756], [7.021, 8.429, 12.411], [9.396, 4.462, 7.18], [5.533, 2.844, 12.801], [4.5, 1.181, 10.859], [6.806, 7.455, 6.574], [1.114, 6.364, 7.468], [6.284, 1.548, 8.953], [2.072, 2.208, 9.056], [2.573, 7.153, 5.438], [4.028, 4.717, 9.06], [5.128, 5.672, 8.407], [0.202, 3.733, 10.186], [10.188, 7.853, 9.635], [6.64, 1.864, 7.388], [7.368, 5.939, 6.318], [2.39, 6.97, 13.898], [8.838, 1.27, 15.164], [0.821, 5.706, 12.012], [9.866, 10.356, 11.514], [9.496, 8.738, 6.646], [3.752, 9.564, 5.991], [1.523, 3.654, 6.947], [4.815, 1.414, 12.46], [0.547, 2.22, 9.686], [4.748, 4.176, 10.386], [0.493, 5.216, 5.251], [8.962, 4.57, 11.948], [6.892, 3.44, 7.111], [2.598, 4.393, 13.33], [9.544, 8.254, 8.207], [1.056, 6.641, 5.876], [9.794, 6.333, 10.071], [9.72, 9.048, 10.581], [0.248, 1.106, 10.862], [3.296, 7.754, 7.855], [2.926, 1.389, 6.729], [8.011, 1.134, 6.991], [0.108, 9.898, 12.858], [4.008, 7.186, 14.191], [10.473, 7.84, 5.693], [5.292, 7.533, 5.958], [9.605, 1.288, 6.962], [10.063, 10.273, 6.581], [5.292, 0.451, 9.65], [0.107, 3.94, 6.243], [7.954, 8.522, 6.104], [10.096, 2.412, 5.854], [6.204, 7.045, 12.219], [-0.132, 2.436, 18.827], [-0.208, 9.687, 18.608], [1.193, 4.207, 20.637], [7.913, 0.706, 22.019], [6.384, 2.068, 17.198], [3.911, 7.711, 20.444], [2.666, 0.708, 22.029], [5.327, 2.457, 20.918], [5.059, 9.542, 18.782], [8.878, 5.574, 13.869], [1.174, 2.621, 17.151], [9.164, 4.21, 20.433], [5.212, 3.852, 16.678], [9.162, 0.709, 20.437], [3.962, 2.461, 22.395], [2.648, 9.345, 18.626], [3.912, 0.712, 20.441], [0.08, 5.958, 20.919], [9.782, 1.822, 14.0], [7.433, 5.286, 17.988], [7.685, 5.749, 15.367], [9.161, 7.709, 20.434], [1.192, 7.71, 20.639], [4.806, 0.822, 16.656], [9.21, 2.46, 22.393], [6.77, 9.459, 22.443], [6.77, 5.954, 22.448], [3.589, 0.642, 18.361], [5.327, 9.458, 20.921], [8.453, 10.108, 14.964], [4.716, 5.897, 18.639], [1.519, 2.458, 22.454], [9.952, 8.818, 14.558], [9.043, 0.798, 18.374], [-0.026, 5.827, 18.688], [1.52, 9.458, 22.453], [-0.164, 7.744, 16.263], [2.664, 7.708, 22.031], [6.442, 0.708, 20.627], [3.912, 4.215, 20.443], [1.192, 0.708, 20.641], [1.085, 9.731, 15.233], [0.079, 2.458, 20.922], [5.115, 2.386, 18.817], [6.148, 5.795, 16.607], [5.662, 7.687, 17.0], [9.211, 9.454, 22.393], [7.916, 7.704, 22.02], [9.028, 4.282, 18.396], [6.769, 2.455, 22.442], [1.173, 9.208, 17.25], [4.031, 7.846, 18.35], [0.078, 9.457, 20.922], [0.782, 5.95, 16.869], [6.442, 4.208, 20.628], [2.287, 7.349, 17.254], [4.677, 7.156, 12.66], [2.097, 2.58, 15.394], [6.439, 7.706, 20.635], [2.664, 4.208, 22.03], [9.211, 5.955, 22.39], [7.915, 4.205, 22.018], [7.418, 2.035, 15.423], [1.871, 0.642, 17.209], [3.962, 5.959, 22.405], [7.342, 0.246, 17.503], [1.519, 5.958, 22.45], [3.888, 4.045, 18.349], [0.38, 5.449, 14.584], [7.886, 2.577, 18.374], [3.964, 9.46, 22.399], [5.325, 5.956, 20.926], [6.043, 9.586, 15.953], [5.907, 0.241, 12.847], [9.817, 1.297, 16.523], [3.957, 3.5, 14.636], [2.632, 2.495, 18.578], [6.62, 4.083, 11.405], [4.598, 5.88, 15.016], [2.305, 4.581, 17.195], [1.404, 1.041, 14.015], [-0.297, 4.137, 16.764]]}, "run_times": ["melt and quench of 2 cells with the learned potential PET-MAD, 64 runs (154 atoms): 1,945 to 4,539 s each on 4 vCPUs (AMD EPYC, Intel Xeon).", "r²SCAN relaxation in VASP, 128 runs (154 atoms): 628 to 22,147 s each on 16 vCPUs (AMD EPYC, Intel Xeon).", "HSE06 single point in VASP, 4 runs (154 atoms): 990 to 1,889 s each on 16 vCPUs (AMD EPYC)."]}